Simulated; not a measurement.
{"conductor": "Ir (fcc)", "boundary": "Σ5 (110)/(7-10)[001] asymmetric tilt boundary", "disorientation_deg": 36.9, "series": ["The resistance of grain boundaries in Ir (fcc): the misorientation of the (310) twin, on other planes through [001]", "The resistance of the Σ5 (110)/(7-10)[001] asymmetric tilt boundary in cubic conductors"], "method": "Landauer transmission at zero bias between two semi-infinite perfect crystals, from plane-wave PAW DFT in our DFT code, in r²SCAN, PBEsol, LAK (the meta-GGA of Lebeda, Aschebrock and Kümmel) and PBEsol+SOC (with spin–orbit coupling), all on one structure. The junction's potential comes from a slab of 181 atoms, with about 15 Å or more of each crystal, k-points that span 38 Å or more, a Gaussian smearing of 0.1 eV and no search for lower electronic states. The program then solved that slab again with Fermi–Dirac occupations at 300 K, on k-points that it chose for an error of 1% in the resistance (200 inequivalent ones in r²SCAN, where the table of runs counts the first run's). Each crystal's potential comes from a bulk run of its own. The plane waves fade out smoothly around 570 eV in r²SCAN, 330 eV in PBEsol, 570 eV in LAK and 330 eV in PBEsol+SOC. The conductance per area, G, is averaged over the electrons' energies at 300 K, with the atoms at rest, and is summed over 348 inequivalent k-points in r²SCAN, which the program refined. With G₁ and G₂ the perfect crystals' ballistic conductances, the specific resistance is 1/G − (1/G₁ + 1/G₂)/2, a formula that takes the arriving electrons' directions to be randomised. 1 fΩ m² is 10⁻¹⁵ Ω m².", "structure_found_by": "The clean boundary is flat, ordered and at 0 K. 1,115 trials on interatomic potentials, ranked by the learned potential PET-MAD, proposed its forms. r²SCAN relaxed the best in a periodic bicrystal, whose boundaries are about 13 Å apart, and this is the lowest that ended soundly, or the simplest that ties with it. It was then set between two perfect crystals at r²SCAN's lattice, which were held at the offset of that bicrystal's grains, and r²SCAN relaxed the 20 Å between them again, in a slab with about 7 Å or more of each.", "tests": "On 15 ordered grain boundaries in 11 conductors, 25 Å of each crystal in the slab changed the resistance by at most 0.5%. Relaxing a region about 10 Å thicker around each of those boundaries changed its resistance by at most 2%. As a second code, SIESTA with TBtrans repeated 200 of our smaller ordered boundaries in PBEsol, on the same structures and by the same formula. Of those, 95 had a guest, and 183 were drawn at random. It gave no result on 2 more. Our DFT code's whole resistance differed from SIESTA's by a median 1.3%, and by at most 20%.", "lab_check": "This method missed its lab check. As a share of what measured polycrystals show for each boundary crossed, which is itself uncertain by up to twofold, the median resistance of clean coincidence boundaries was about 90% in Al, 20% in Cu and 20% in Ni. Against less certain measurements it was about 50% in Au and 80% in Mo. Aluminium's coherent twin resisted 9 times as much as in its one measurement, in each of two programs. Earlier studies by this method missed too, as real boundaries in bulk metals resisted more than the calculated ones.", "doubts": ["Some of these results are doubtful; see the notes after them."], "results": {"r²SCAN": {"specific_resistance_fOhm_m2": 0.683, "conductance_per_fOhm_m2": 0.849, "perfect_crystal's_ballistic_conductance_per_fOhm_m2": {"lower grain": 2.01, "upper grain": 2.03}, "percent_of_channels_reflected": {"lower grain": 57.8, "upper grain": 58.2}, "percent_that_must_reflect_for_want_of_a_channel_at_the_same_wavevector_of_this_cell": {"lower grain": 4.0, "upper grain": 5.0}, "program's_estimate_of_the_k_sum's_error_in_the_conductance_percent": 0.6}, "PBEsol": {"specific_resistance_fOhm_m2": 0.674, "conductance_per_fOhm_m2": 0.8591, "perfect_crystal's_ballistic_conductance_per_fOhm_m2": {"lower grain": 2.03, "upper grain": 2.05}, "percent_of_channels_reflected": {"lower grain": 57.7, "upper grain": 58.0}, "percent_that_must_reflect_for_want_of_a_channel_at_the_same_wavevector_of_this_cell": {"lower grain": 4.0, "upper grain": 5.0}, "program's_estimate_of_the_k_sum's_error_in_the_conductance_percent": 0.6}, "LAK": {"specific_resistance_fOhm_m2": 0.717, "conductance_per_fOhm_m2": 0.8201, "perfect_crystal's_ballistic_conductance_per_fOhm_m2": {"lower grain": 1.98, "upper grain": 2.0}, "percent_of_channels_reflected": {"lower grain": 58.6, "upper grain": 59.0}, "percent_that_must_reflect_for_want_of_a_channel_at_the_same_wavevector_of_this_cell": {"lower grain": 4.0, "upper grain": 5.0}, "program's_estimate_of_the_k_sum's_error_in_the_conductance_percent": 0.7}, "PBEsol+SOC": {"specific_resistance_fOhm_m2": 0.71, "conductance_per_fOhm_m2": 0.8138, "perfect_crystal's_ballistic_conductance_per_fOhm_m2": {"lower grain": 1.92, "upper grain": 1.93}, "percent_of_channels_reflected": {"lower grain": 57.6, "upper grain": 57.8}, "percent_that_must_reflect_for_want_of_a_channel_at_the_same_wavevector_of_this_cell": {"lower grain": 4.0, "upper grain": 5.0}, "program's_estimate_of_the_k_sum's_error_in_the_conductance_percent": 0.7}}, "range_across_methods_as_percent_of_their_mean": 6.2, "resistivity_that_one_such_boundary_across_a_line_every_10_nm_would_add_uOhm_cm": {"r²SCAN": 6.83, "PBEsol": 6.74, "LAK": 7.17, "PBEsol+SOC": 7.1}, "copper_calculated_likewise": {"boundary": "Σ5 (110)/(7-10)[001] asymmetric tilt boundary", "specific_resistance_fOhm_m2": {"r²SCAN": 0.21, "PBEsol": 0.209, "LAK": 0.215}, "this_boundary's_over_that": {"r²SCAN": 3.3, "PBEsol": 3.2, "LAK": 3.3}}, "the_boundary": {"about": "In r²SCAN, for the clean boundary in the periodic bicrystal. A bond joins atoms within 3.28 Å. An atom is disturbed if its neighbours lie, as a root mean square, over a tenth of the shortest bond from their places in either grain.", "lattice_constants_A": [3.845, 3.845, 3.845], "energy_J_m2": 1.825, "excess_volume_A3_per_A2": 0.43, "repeat's_area_A2": 52.3, "the_boundary's_plane_is": "no mirror or glide plane", "disturbed_atoms_per_nm2": 34.4, "net_bonds_missing_per_nm2": 24.9, "shortest_distances_A": {"bicrystal": {"Ir–Ir": 2.42}, "bulk": {"Ir–Ir": 2.72}}}, "its_electrons": {"method": "r²SCAN", "percent_reflected_at_0.15_eV_below_the_Fermi_level_at_it_and_0.15_eV_above": [59, 58, 57], "least_and_most_Bader_charge_e": {"between_the_crystals": {"Ir": [-0.07, 0.03]}, "in_the_lower_crystal": {"Ir": 0.0}}}, "structure": {"repeat_in_the_plane_A": [[3.845, 0.0, 0.0], [0.0, 13.5941, 0.0]], "lower_crystal": {"fills_the_heights_below_A": 2.988, "vectors_A": [[0.0, -2.7188, 0.0], [3.845, 0.0, 0.0], [-1.9225, 1.3594, 1.3594]], "atoms_A": [["Ir", 1.922, 2.719, 6.387]]}, "atoms_between_A": [["Ir", 1.922, 0.003, 3.664], ["Ir", 1.922, 10.878, 3.661], ["Ir", 1.922, 8.156, 3.656], ["Ir", 1.922, 5.437, 3.667], ["Ir", 1.922, 2.721, 3.662], ["Ir", 0.0, 1.362, 5.033], ["Ir", 0.0, 12.238, 5.02], ["Ir", 0.0, 9.519, 5.028], ["Ir", 0.0, 6.798, 5.038], ["Ir", 0.0, 4.077, 5.044], ["Ir", 1.922, 8.154, 6.369], ["Ir", 1.922, 2.718, 6.379], ["Ir", 1.922, 0.006, 6.386], ["Ir", 1.922, 10.878, 6.39], ["Ir", 1.922, 5.433, 6.393], ["Ir", 0.0, 12.247, 7.725], ["Ir", 0.0, 9.517, 7.741], ["Ir", 0.0, 6.795, 7.745], ["Ir", 0.0, 4.078, 7.763], ["Ir", 0.0, 1.364, 7.768], ["Ir", 1.922, 8.138, 9.071], ["Ir", 1.922, 10.885, 9.094], ["Ir", 1.922, 2.734, 9.097], ["Ir", 1.922, 0.019, 9.122], ["Ir", 1.922, 5.433, 9.13], ["Ir", 0.0, 12.23, 10.425], ["Ir", 0.0, 9.508, 10.452], ["Ir", 0.0, 6.759, 10.475], ["Ir", 0.0, 1.378, 10.495], ["Ir", 0.0, 4.093, 10.508], ["Ir", 1.922, 8.254, 11.677], ["Ir", 1.922, 2.698, 11.785], ["Ir", 1.922, 10.844, 11.82], ["Ir", 1.922, 0.025, 11.858], ["Ir", 1.922, 5.368, 11.864], ["Ir", 0.0, 12.336, 13.013], ["Ir", 0.0, 9.387, 13.201], ["Ir", 0.0, 1.378, 13.262], ["Ir", 1.922, 7.087, 13.801], ["Ir", 0.0, 5.213, 13.896], ["Ir", 1.922, 3.228, 14.233], ["Ir", 1.922, 13.295, 14.593], ["Ir", 0.0, 11.165, 15.148], ["Ir", 1.922, 9.321, 15.226], ["Ir", 0.0, 7.363, 15.547], ["Ir", 1.922, 5.396, 15.812], ["Ir", 0.0, 3.547, 16.026], ["Ir", 1.922, 1.662, 16.345], ["Ir", 0.0, 13.382, 16.559], ["Ir", 1.922, 11.451, 16.909], ["Ir", 0.0, 9.496, 17.188], ["Ir", 1.922, 7.631, 17.423], ["Ir", 0.0, 5.716, 17.695], ["Ir", 1.922, 3.811, 17.988], ["Ir", 0.0, 1.934, 18.199], ["Ir", 1.922, 0.024, 18.505], ["Ir", 0.0, 11.727, 18.767], ["Ir", 1.922, 9.811, 19.059], ["Ir", 0.0, 7.886, 19.355], ["Ir", 1.922, 6.017, 19.599], ["Ir", 0.0, 4.109, 19.87], ["Ir", 1.922, 2.192, 20.118], ["Ir", 0.0, 0.297, 20.405], ["Ir", 1.922, 11.987, 20.701], ["Ir", 0.0, 10.096, 20.942], ["Ir", 1.922, 8.189, 21.236], ["Ir", 0.0, 6.275, 21.508], ["Ir", 1.922, 4.374, 21.766], ["Ir", 0.0, 2.47, 22.043], ["Ir", 1.922, 0.567, 22.302], ["Ir", 0.0, 12.261, 22.583]], "upper_crystal": {"fills_the_heights_above_A": 22.723, "vectors_A": [[-3.845, 0.0, 0.0], [0.0, -13.5941, 0.0], [1.9225, -1.9032, 0.2719]], "atoms_A": [["Ir", 1.922, 6.005, 19.596]]}}, "notes_on_the_results": {"doubts": ["In PBEsol+SOC: the program didn't reach its target for the k-points.", "In the transmission's longer slab r²SCAN leaves a force of 0.12 eV/Å on a relaxed atom."]}, "run_times": ["r²SCAN relaxation between two leads, in our DFT code (122 atoms): 17 s on one H200.", "r²SCAN transmission in our DFT code (181 atoms): 4,730 s on one H200.", "PBEsol transmission in our DFT code (181 atoms): 712 s on one H200.", "LAK transmission in our DFT code (181 atoms): 4,600 s on one H200.", "PBEsol+SOC transmission in our DFT code (181 atoms): 5,542 s on one H200."]}